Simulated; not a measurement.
{"formula": "Mn2Ga5", "space_group": "P4/mbm", "property": "surface energy and work function", "of": {"face": "(1 0 0)", "termination": "half a plane of Ga, with Ga at 0.56 Å and Mn at 1.57 Å beneath it as cut"}, "method": {"name": "r²SCAN on a slab", "program": "dft", "known_error": "In our r²SCAN tests on four faces of Fe and Ni, work functions were 0.25 to 1.0 eV too low, and Fe's mean surface energy matched measurement; other magnets' are untested."}, "notes": ["The slab was started in the crystal's magnetic order, and no other was tried at the face.", "The surface stress is rough: in our test on one face of a metal, it went from 0.8 to 1.9 N/m with the mesh and the thickness.", "The moments are sizes, for each element's outermost atoms, however deep those lie. Each is within a sphere whose radius is about 0.4 of its atom's shortest bond, so a change in that bond at the face changes the value by that alone.", "The cut leaves half of one plane on each side, and a face that ends in a whole plane can have very different values.", "The cut breaks 25.3 Mn–Ga (2.60 to 2.72 Å) and 16.9 Ga–Ga (2.64 to 2.68 Å) bonds per nm², for the two new faces together.", "The slab is bare and stoichiometric. A learned potential (PET-OMat) chose its cut and starting positions, from which r²SCAN relaxed it. A reconstruction may have been missed, and no other thickness was tried.", "The remaining notes are on the crystal's structure and ground state.", "r²SCAN can give a metal moments that are too large, or that the real one lacks, and can choose the wrong order."], "caution": "The crystal's structure or ground state is in some doubt; see the notes after the results.", "structure": {"cell": {"a": 8.782, "c": 2.696}, "sites": [["Mn", "4g", 0.1793, 0.6793, 0], ["Ga", "2c", 0, 0.5, 0.5], ["Ga", "8j", 0.0639, 0.2064, 0.5]], "relaxed_in": "r²SCAN", "starting_structure": "a measured one from the Crystallography Open Database", "slab": {"atoms": 56, "thickness_A": 17.6, "surface_cell": {"a": 2.7, "b": 17.56, "gamma": 90.0}}}, "values": {"surface_energy_J_per_m2": 1.03, "work_function_eV": 4.44, "tensile_surface_stress_averaged_over_directions_N_per_m": 1.1, "outer_atoms_move_out_from_slab_middle_A": {"Ga": 0.2}, "moment_within_spheres_of_topmost_atoms_μB": {"Mn": {"least": 3.34, "greatest": 3.69}}, "their_moment_within_spheres_in_the_crystal_μB": {"Mn": 2.87}}, "ground_state": {"method": "r²SCAN", "program": "dft", "energy_above_hull_meV_per_atom": 18, "magnetic_order": "ferromagnetic", "kind_of_order_is_decided_in_this_method": false}, "notes_on_the_results": {"notes": ["Another cut of this face gives 1.03 J/m², as the mean of its two sides.", "The remaining notes are on the crystal's structure and ground state.", "The magnetic order is undecided, since the lowest states are too close to rank with confidence."]}, "run_times": {"this_property": ["The learned potential PET-OMat, first guess at the structure, which DFT may not use (14 atoms): 8 s on 4 vCPUs (AMD EPYC).", "The learned potential PET-OMat, screening and relaxations of candidate slabs, 4 runs (at most 96 atoms): from 50 s (1 face) to 2.9 min (10 faces) on 16 vCPUs, summing to 5.8 min.", "r²SCAN relaxation in a fixed cell, 4 runs (spin-polarised, cell with vacuum): from 52 s (28 atoms, 42 k-points, 5 steps) to 5.6 min (56 atoms, 28 k-points, 7 steps) on 16 vCPUs (AMD EPYC), summing to 13 min.", "r²SCAN single point, 8 runs (spin-polarised): from 44 s (14 atoms, 1,176 k-points) to 4.5 min (56 atoms, 84 k-points, cell with vacuum) on 16 vCPUs (AMD EPYC), summing to 17 min.", "Together these used 9.5 vCPU-hours.", "These runs were for 4 cuts of its faces together."]}}